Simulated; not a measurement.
{"material": "amorphous SiO₂/largely crystalline HfO₂ with an oxide layer of 50% Al and 50% Dy", "family": "dipole layers between amorphous silica and largely crystalline hafnia", "design": {"dopant": "Al", "codopant": "Dy", "share": 50}, "added_cations_1e14_per_cm2": {"Al": 3.63, "Dy": 3.63}, "method": "Learned potentials made this structure. NEP89 quenched the two films, and PET-MAD relaxed them, and then, with every mass set to 25 u, melted the middle of the stack at 5000 K, held it at 3200 K for 4.5 ps, cooled it to 1400 K in 9 ps and then to 100 K, and relaxed it. r²SCAN in our DFT code at 500 eV (PAW, Γ point, dipole correction) then relaxed it for up to 12 steps, towards 0.12 eV/Å. Atoms tagged 0 stayed where the potentials put them, and those tagged 2 moved as one body. The undoped stacks' and crystalline oxides' values were calculated beforehand in our DFT code, with the same PAW files. A threshold shift is the vacuum step of a blank, which is the same stack with a layer of HfO₂, less this stack's. The learned potential is poor for open 4f shells, so it melted Y in place of Dy, and only the DFT relaxation tells the two apart. There Dy is trivalent, with its 4f electrons held in the core, so their levels are left out of the gap.", "check_against_measurements": "This method missed its check: for six elements, differences between mean shifts were 0.32 V off, where 0.25 was allowed and predicting no change gives 0.44. That supports a large change's direction, and not its size. The other quantities are unchecked. Measured with Al alone, in other stacks: +40 mV for each 10¹⁴/cm² (Suarez-Segovia et al., IEEE Electron Device Letters), and +0.12 V for 0.56 nm of its oxide (Zheng et al., IEEE Transactions on Electron Devices, 2022). Measured with Dy alone, in other stacks: about −0.25 V from a 1 nm cap, of which an unknown share reached the interface (Van Elshocht et al., Journal of Vacuum Science and Technology B 27, 209, 2009).", "limits": "There is no silicon channel, gate metal or fixed charge, and the layer was put at the interface by hand. The potentials have no explicit long-range electrostatics. PET-MAD's energies favour large dipoles more than r²SCAN's do, so it probably exaggerates differences between layers. The slab's free faces can set its gap. The melt's height is fixed by an assumed volume for each oxide, which the added thickness mostly repeats.", "note": "This is one small glass. Its step scatters from glass to glass by 0.6 to 1.2 V, depending on the layer, so only the mean of many is a prediction. A state's shares are as our DFT code divides it among the atoms, and another division would give other shares.", "caution": "Some of these results are doubtful; see the notes after them.", "zero_of_the_shifts": "The blank only adds HfO₂ to HfO₂, which should shift nothing, yet its vacuum step lies 0.26 ± 0.05 V from that of the stack with no layer, for an unknown cause. So the zero of these shifts is unsure by about that much, and those from the blank were mostly more negative than the measured ones. This layer's mean shift is negative from the blank and positive from the stack with no layer, so the calculation doesn't show which way it moves a threshold.", "threshold_shift_of_all_cells_V": {"mean": -0.203, "standard_error": 0.077, "cells": 127, "mean_from_the_stack_with_no_layer": 0.067}, "r2SCAN": {"vacuum_step_hafnia_less_silica_eV": -1.035, "slab_gap_eV": 4.385, "highest_filled_state_shares": {"Si": 0.01, "O": 0.96, "Hf": 0.01, "Al": 0.01, "Dy": 0.01}, "lowest_empty_state_shares": {"Si": 0.0, "O": 0.39, "Hf": 0.61, "Al": 0.0, "Dy": 0.0}, "threshold_shift_V": -0.369, "largest_force_left_eV_per_angstrom": 0.065, "dopants": {"Al": {"effective_coordination_number": 4.01, "oxygen_bond_angstrom": 1.79, "share_of_its_oxygens_on_Si": 0.41, "share_of_its_oxygens_on_Hf": 0.59}, "Dy": {"effective_coordination_number": 5.7, "oxygen_bond_angstrom": 2.264, "share_of_its_oxygens_on_Si": 0.29, "share_of_its_oxygens_on_Hf": 0.71}}, "Si_O_Si_bridges": 40, "oxygens_on_one_Si": 15, "O_O_bonds": 0}, "structure_from_the_learned_potentials": {"cell_angstrom": [10.5, 10.5, 29.0], "elements": "Si O Si O O Si Si O Si O O O O Si O Si O O O O Si O Si O O Si Si Si O O O O Si O O Si O O O Si O O O Si O Si O O O O O O O Si Si O O O O O O O Si Si Si O Si O O Si O O O Hf O O O Hf Hf O Hf O O O O O O O O O O Hf O O O Hf O O O Hf O O O O O Hf O O O Hf O Hf O Hf Hf O Hf O O O O O Hf Hf O Hf Hf O O O Hf O Hf Hf O O Hf O O O Hf O Hf Hf O O Al O O Al O O O O Dy Dy O O O Dy Al O Dy Al", "tags": "00001100011011111111101000011110101011010100110101001100111000000000110012211121221212212221111111212211222122122122121112221111221221122122211111111111111111111111", "positions_angstrom": [[4.75, 7.036, 8.729], [2.42, 5.132, 5.983], [0.911, 1.338, 6.248], [9.968, 1.146, 5.479], [0.655, 7.407, 15.299], [7.178, 5.539, 9.473], [4.015, 5.354, 6.361], [6.361, 6.863, 8.939], [9.177, 10.267, 5.912], [2.276, 8.536, 9.498], [3.927, 0.199, 15.736], [8.077, 5.046, 8.082], [4.837, 4.784, 14.963], [4.134, 0.511, 10.977], [8.116, 5.713, 10.798], [9.52, 9.592, 10.608], [3.162, 4.644, 10.343], [9.225, 6.276, 13.284], [4.494, 0.752, 9.404], [4.441, 5.651, 12.498], [1.728, 4.641, 9.532], [4.184, 5.686, 7.97], [4.46, 5.347, 10.949], [8.884, 2.545, 8.194], [4.571, 6.675, 5.573], [6.017, 2.934, 6.336], [1.333, 4.062, 6.577], [7.107, 0.472, 11.369], [5.817, 4.816, 10.21], [8.702, 3.801, 12.543], [3.846, 9.443, 11.256], [9.097, 10.41, 7.552], [2.862, 0.926, 14.704], [2.568, 8.235, 5.592], [10.27, 9.558, 11.985], [8.727, 3.839, 7.221], [5.527, 0.616, 11.827], [7.006, 1.294, 9.902], [7.56, 3.459, 6.131], [8.19, 5.354, 12.427], [10.188, 4.301, 6.583], [7.901, 0.804, 12.734], [1.618, 2.688, 5.742], [0.97, 7.788, 8.945], [1.181, 6.171, 9.248], [2.989, 8.17, 10.911], [4.386, 8.223, 7.669], [0.322, 2.1, 12.635], [6.209, 0.022, 7.588], [9.895, 0.605, 9.942], [0.701, 8.116, 7.41], [10.209, 9.089, 5.392], [0.859, 3.644, 10.441], [5.347, 5.884, 13.91], [6.171, 10.5, 5.958], [0.667, 1.459, 7.848], [10.118, 8.374, 9.671], [6.806, 5.488, 13.244], [4.17, 7.006, 10.285], [5.818, 1.536, 5.496], [7.659, 10.104, 5.382], [1.819, 3.884, 8.098], [4.148, 8.184, 6.046], [5.887, 1.155, 8.698], [1.2, 8.951, 6.106], [4.926, 4.071, 5.943], [9.696, 1.158, 8.438], [5.078, 9.391, 5.457], [2.861, 1.45, 11.251], [9.799, 3.018, 13.444], [1.77, 10.483, 6.118], [5.759, 2.565, 7.907], [4.077, 7.738, 19.907], [4.287, 2.472, 23.194], [0.286, 9.476, 21.605], [9.456, 4.036, 19.45], [2.415, 10.346, 13.633], [5.279, 9.463, 19.445], [6.953, 7.722, 22.091], [9.668, 1.907, 17.524], [4.289, 5.971, 23.193], [3.144, 0.723, 23.616], [3.902, 9.127, 17.788], [5.586, 7.72, 23.563], [3.464, 2.364, 14.316], [0.289, 5.974, 21.605], [5.537, 9.475, 21.607], [7.881, 9.604, 10.792], [0.334, 4.222, 23.56], [8.063, 2.472, 21.802], [8.065, 5.972, 21.8], [2.702, 4.32, 18.167], [6.713, 7.758, 19.945], [8.937, 6.489, 18.868], [4.22, 4.172, 19.61], [2.678, 7.66, 18.432], [6.917, 2.728, 17.97], [9.382, 0.702, 19.745], [8.393, 4.222, 23.613], [0.115, 5.796, 19.563], [5.534, 2.473, 21.607], [3.145, 7.723, 23.615], [1.481, 4.215, 19.966], [1.457, 0.618, 19.839], [0.284, 2.471, 21.602], [9.538, 2.471, 23.19], [3.142, 4.223, 23.618], [7.32, 0.037, 15.654], [5.584, 4.221, 23.563], [9.541, 9.471, 23.194], [6.65, 0.657, 19.874], [9.538, 5.971, 23.19], [0.337, 0.723, 23.562], [7.944, 4.52, 18.176], [1.702, 4.222, 22.089], [2.815, 9.473, 21.803], [10.066, 8.734, 16.396], [5.537, 5.972, 21.606], [6.514, 9.081, 17.825], [6.724, 4.351, 19.95], [1.196, 7.753, 19.96], [8.395, 0.724, 23.618], [4.289, 9.472, 23.192], [6.952, 0.722, 22.092], [2.121, 4.144, 16.148], [5.303, 5.992, 19.489], [0.359, 2.866, 16.168], [1.338, 6.037, 18.023], [2.812, 2.473, 21.804], [2.816, 5.971, 21.803], [5.42, 2.532, 19.344], [5.585, 0.724, 23.564], [1.701, 0.722, 22.088], [0.097, 9.627, 19.548], [5.338, 7.385, 14.512], [8.064, 9.473, 21.809], [1.703, 7.722, 22.089], [4.29, 0.831, 19.217], [8.394, 7.72, 23.617], [0.336, 7.724, 23.561], [6.951, 4.222, 22.089], [8.693, 7.294, 16.251], [9.802, 5.932, 15.163], [0.066, 2.322, 19.451], [9.817, 9.842, 14.819], [1.565, 1.265, 15.729], [7.685, 7.664, 18.315], [9.273, 2.086, 14.706], [9.065, 9.074, 18.217], [3.746, 3.569, 15.556], [0.1, 4.115, 14.381], [3.857, 6.089, 17.967], [6.65, 6.104, 17.932], [1.171, 9.238, 17.736], [7.876, 0.659, 17.938], [5.516, 9.178, 15.801], [9.36, 4.532, 16.632], [4.08, 2.933, 17.303], [2.131, 7.518, 12.033], [1.013, 8.805, 13.42], [1.358, 2.247, 11.314], [1.468, 2.605, 18.026], [2.784, 0.682, 17.655], [8.476, 0.494, 14.385]]}, "structure_after_r2SCAN": {"cell_angstrom": [10.5, 10.5, 29.0], "elements": "Si O Si O O Si Si O Si O O O O Si O Si O O O O Si O Si O O Si Si Si O O O O Si O O Si O O O Si O O O Si O Si O O O O O O O Si Si O O O O O O O Si Si Si O Si O O Si O O O Hf O O O Hf Hf O Hf O O O O O O O O O O Hf O O O Hf O O O Hf O O O O O Hf O O O Hf O Hf O Hf Hf O Hf O O O O O Hf Hf O Hf Hf O O O Hf O Hf Hf O O Hf O O O Hf O Hf Hf O O Al O O Al O O O O Dy Dy O O O Dy Al O Dy Al", "tags": "00001100011011111111101000011110101011010100110101001100111000000000110012211121221212212221111111212211222122122122121112221111221221122122211111111111111111111111", "positions_angstrom": [[4.75, 7.036, 8.729], [2.42, 5.132, 5.983], [0.911, 1.338, 6.248], [9.968, 1.146, 5.479], [0.728, 7.356, 15.152], [7.177, 5.534, 9.441], [4.015, 5.354, 6.361], [6.361, 6.863, 8.939], [9.177, 10.267, 5.912], [2.279, 8.54, 9.483], [3.964, 0.137, 15.517], [8.077, 5.046, 8.082], [4.919, 4.69, 14.877], [4.14, 0.477, 10.939], [8.127, 5.72, 10.745], [9.482, 9.566, 10.57], [3.165, 4.604, 10.308], [9.285, 6.209, 13.188], [4.496, 0.729, 9.371], [4.455, 5.565, 12.447], [1.723, 4.643, 9.525], [4.184, 5.686, 7.97], [4.471, 5.29, 10.899], [8.884, 2.545, 8.194], [4.571, 6.675, 5.573], [6.017, 2.934, 6.336], [1.333, 4.062, 6.577], [7.099, 0.453, 11.31], [5.827, 4.782, 10.153], [8.703, 3.749, 12.408], [3.926, 9.389, 11.18], [9.097, 10.41, 7.552], [2.924, 0.865, 14.472], [2.568, 8.235, 5.592], [10.197, 9.496, 11.961], [8.727, 3.839, 7.221], [5.53, 0.605, 11.789], [7.014, 1.303, 9.876], [7.56, 3.459, 6.131], [8.222, 5.313, 12.347], [10.188, 4.301, 6.583], [7.928, 0.806, 12.634], [1.618, 2.688, 5.742], [0.97, 7.788, 8.945], [1.191, 6.174, 9.244], [3.016, 8.145, 10.874], [4.386, 8.223, 7.669], [0.291, 1.984, 12.49], [6.209, 0.022, 7.588], [9.88, 0.58, 9.93], [0.701, 8.116, 7.41], [10.209, 9.089, 5.392], [0.849, 3.654, 10.435], [5.389, 5.803, 13.828], [6.171, 10.5, 5.958], [0.667, 1.459, 7.848], [10.106, 8.357, 9.647], [6.85, 5.442, 13.17], [4.167, 6.964, 10.27], [5.818, 1.536, 5.496], [7.659, 10.104, 5.382], [1.819, 3.884, 8.098], [4.148, 8.184, 6.046], [5.887, 1.155, 8.698], [1.2, 8.951, 6.106], [4.926, 4.071, 5.943], [9.696, 1.158, 8.438], [5.078, 9.391, 5.457], [2.864, 1.42, 11.17], [9.799, 2.945, 13.282], [1.77, 10.483, 6.118], [5.759, 2.565, 7.907], [4.084, 7.616, 19.649], [4.289, 2.337, 22.932], [0.289, 9.341, 21.344], [9.48, 3.903, 19.21], [2.488, 10.294, 13.387], [5.305, 9.337, 19.195], [6.955, 7.587, 21.83], [9.708, 1.76, 17.294], [4.291, 5.836, 22.931], [3.146, 0.588, 23.354], [3.937, 9.009, 17.526], [5.588, 7.586, 23.302], [3.536, 2.298, 14.085], [0.291, 5.839, 21.344], [5.539, 9.34, 21.346], [7.84, 9.574, 10.723], [0.336, 4.087, 23.299], [8.065, 2.337, 21.541], [8.067, 5.838, 21.539], [2.725, 4.203, 17.949], [6.722, 7.616, 19.677], [8.938, 6.345, 18.655], [4.237, 4.049, 19.379], [2.71, 7.539, 18.171], [6.945, 2.597, 17.728], [9.398, 0.577, 19.516], [8.395, 4.087, 23.352], [0.134, 5.671, 19.307], [5.536, 2.338, 21.345], [3.147, 7.588, 23.353], [1.498, 4.099, 19.71], [1.477, 0.5, 19.588], [0.286, 2.336, 21.341], [9.54, 2.336, 22.929], [3.144, 4.088, 23.357], [7.325, -0.026, 15.487], [5.586, 4.086, 23.301], [9.543, 9.336, 22.932], [6.662, 0.52, 19.614], [9.54, 5.836, 22.929], [0.339, 0.588, 23.301], [7.968, 4.386, 17.945], [1.704, 4.088, 21.828], [2.817, 9.338, 21.542], [10.088, 8.64, 16.228], [5.539, 5.837, 21.344], [6.553, 8.95, 17.588], [6.74, 4.229, 19.686], [1.216, 7.62, 19.694], [8.397, 0.589, 23.356], [4.291, 9.338, 22.931], [6.954, 0.587, 21.831], [2.177, 4.033, 15.925], [5.329, 5.869, 19.229], [0.404, 2.754, 15.957], [1.349, 5.913, 17.757], [2.814, 2.338, 21.543], [2.818, 5.836, 21.542], [5.422, 2.407, 19.071], [5.587, 0.589, 23.303], [1.703, 0.587, 21.827], [0.121, 9.513, 19.316], [5.342, 7.311, 14.39], [8.066, 9.338, 21.548], [1.706, 7.587, 21.828], [4.305, 0.702, 18.974], [8.397, 7.585, 23.356], [0.338, 7.589, 23.3], [6.953, 4.087, 21.828], [8.744, 7.168, 16.077], [9.929, 5.833, 15.029], [0.08, 2.193, 19.208], [9.835, 9.804, 14.711], [1.618, 1.185, 15.475], [7.713, 7.518, 18.045], [9.286, 2.038, 14.561], [9.081, 8.935, 18.022], [3.806, 3.458, 15.367], [0.161, 4.028, 14.177], [3.881, 5.96, 17.726], [6.673, 5.964, 17.663], [1.202, 9.156, 17.506], [7.903, 0.541, 17.72], [5.528, 9.112, 15.61], [9.441, 4.42, 16.448], [4.111, 2.789, 17.099], [2.147, 7.485, 11.976], [1.037, 8.777, 13.327], [1.374, 2.222, 11.232], [1.497, 2.487, 17.79], [2.79, 0.564, 17.428], [8.5, 0.444, 14.26]]}, "notes_on_the_results": {"known_limit": "Where our DFT code holds a lanthanide's 4f shell in the core, it uses pslibrary's PAW files with an added f projector. That projector was set by agreement with VASP, so a repeat in VASP isn't wholly independent. "}, "run_times": ["melt and quench of 2 cells with the learned potential PET-MAD, 64 runs (164 atoms): 2,225 to 6,183 s each on 4 vCPUs (AMD EPYC, Intel Xeon).", "r²SCAN relaxation in our DFT code, 128 runs (164 atoms): 113 to 864 s each on 16 vCPUs (AMD EPYC, Intel Xeon).", "HSE06 single point in our DFT code, 4 runs (164 atoms): 510 to 821 s each on 16 vCPUs (AMD EPYC, Intel Xeon)."]}